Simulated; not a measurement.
{"formula": "Sm2PdO4", "space_group": "Cmce", "property": "relaxed structure and formation energy", "method": {"name": "r²SCAN", "program": "our DFT code", "known_error": "On compounds of trivalent lanthanides with 4f in the core in our tests, it missed measured volumes by 1.5% and five formation enthalpies by 0.1 eV per atom on average. Its competing phases and elements may have used any of our builds. Put on one zero, their energies agreed within 0.13 meV per atom in nine of ten, but about one magnetic run in fifty ended in another state."}, "notes": ["A learned potential took the relaxation's first steps, and DFT finished it. No distortion of lower symmetry was looked for, except any that an order of spins or orbitals brings, so the crystal may be unstable against one.", "The hull is built from a list of measured and predicted phases of these elements, in the same method. Most of those were relaxed by a learned potential and then loosely by DFT, which in a few left the potential's cell as it was.", "A label such as O1 counts that element's sites, in the structure's order.", "Our list of phases has no other structure of this formula, so none was compared.", "Sm is calculated as trivalent, with its 4f electrons held in the core, so their moment and levels are left out. Its PAW file is pslibrary's, regenerated with an added f projector that was set by agreement with VASP.", "Holding 4f in the core leaves false steps in formation energy from one lanthanide to the next. In our tests against measurement, and relative to La₂O₃, the sesquioxides in plain r²SCAN are bound too weakly by 0.4 eV for each Pr, 0.25 for Nd and 0.1 for Sm, and too strongly by up to 0.1 for Tb to Er and 0.2 for Tm. Gd's and Lu's, with 4f in the valence, are 0.15 and 0.2 too weak on that scale. The steps are smaller in alloys. The energy above the hull mostly cancels these steps. A frozen 4f shell overstates the lanthanides' contraction. In our r²SCAN tests against measured cells, insulators' volumes were typically 2% too large with Pr or Nd and 1 to 2% too small with Dy to Tm, against 0.5% too large with Y, La or Lu. Sm's empty 4f level may really lie below the conduction band, and narrow the gap."], "caution": "Some of these results are doubtful; see the notes after them.", "structure": {"cell": {"a": 12.335, "b": 5.628, "c": 5.625}, "sites": [["Sm", "8d", 0.344, 0, 0], ["Pd", "4a", 0, 0, 0], ["O", "8e", 0.25, 0.2404, 0.25], ["O", "8f", 0, 0.1886, 0.6886]], "relaxed_in": "r²SCAN", "before_relaxation": {"source": "a calculated one from the Alexandria database", "space_group": "Cmce", "cell": {"a": 12.484, "b": 5.68, "c": 5.677}, "sites": [["Sm", "8d", 0.3428, 0, 0], ["Pd", "4a", 0, 0, 0], ["O", "8e", 0.25, 0.2403, 0.25], ["O", "8f", 0, 0.1831, 0.6831]]}}, "values": {"formation_energy_eV_per_atom": -2.853, "energy_above_hull_meV_per_atom": 17, "band_gap_eV": 0.49, "gap_is_direct": false, "least_direct_gap_eV": 0.56, "density_g_per_cm3": 8.01, "volume_Å3_per_atom": 13.95, "magnetic_order_without_4f_moments": "none", "dimensions_of_bonding": 3, "is_polar": false, "nearest_neighbours_Å": {"Pd–O": 2.05, "Sm–O": 2.27}, "neighbours": {"Sm": "6 O (2 at 2.27, 2 at 2.34 and 2 at 2.44 Å) [2 more O at 3.14 Å]", "Pd": "4 O at 2.05 Å [PdO₄ square]", "O1": "4 Sm (2 at 2.27 and 2 at 2.34 Å)", "O2": "2 Pd at 2.05 Å (152° apart) and 2 Sm at 2.44 Å"}, "shortest_distances_of_other_pairs_Å": {"Sm–Pd": 3.41, "Sm–Sm": 3.64, "Pd–Pd": 3.98}, "lowest_mixture_of_other_formulas": [{"formula": "Sm2Pd2O5", "space_group": "P4_2/m", "share_of_atoms": 0.643, "formation_energy_eV_per_atom": -2.393, "structure_is_by_analogy": true}, {"formula": "Sm2O3", "space_group": "Ia-3", "share_of_atoms": 0.357, "formation_energy_eV_per_atom": -3.729, "structure_is_from": "the Materials Project"}], "energy_above_that_mixture_meV_per_atom": 17}, "notes_on_the_results": {"notes": ["With a gap as narrow as this crystal's, r²SCAN can put the wrong valley lowest, as it does in Ge.", "Through its 6 O, Sm shares edges with 5 Sm, and corners with 4 Sm (Sm–O–Sm 120°) and 4 Pd. Through its 4 O, Pd shares corners with 8 Sm and 4 Pd (Pd–O–Pd 152°).", "The formation energy is relative to rhombohedral Sm, fcc Pd (ferromagnetic in r²SCAN, unlike the real metal; the moments lower that metal by about 10 meV per Pd atom) and O₂ molecules.", "The relaxed crystal is itself among the listed phases, one from Alexandria.", "No moments survive from a start with parallel spins.", "The band gap is indirect, from a point near k = (0, 0.6, 0.41) to the zone-boundary point k = (1, 0, 0). The least direct gap lies at Γ. Here k is in the reciprocal axes of the conventional cell.", "In r²SCAN, a gap as narrow as this crystal's is often half the real one, or less."]}, "run_times": {"relaxation_and_ground_state": ["The learned potential PET-OMat, first guess at the structure, which DFT may not use (14 atoms): 10 s on 4 vCPUs (AMD EPYC).", "Our DFT code, r²SCAN single point, 3 runs (14 atoms): from 11 s (48 k-points, spin-polarised) to 17 s (200 k-points) on 4 vCPUs (Intel Xeon), summing to 40 s.", "Our DFT code, r²SCAN relaxation (14 atoms, 96 k-points, 5 steps): 10 s on 16 vCPUs (AMD EPYC).", "Our DFT code, r²SCAN single point with band energies, 2 runs (14 atoms, 128 k-points): 8 s (bands at 24 k-points) and 23 s (bands at 128 k-points) on 4 vCPUs (AMD EPYC 9R45).", "Together these used 8.1 vCPU-minutes."]}}